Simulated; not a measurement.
{"formula": "Na3Mg2OsO6", "space_group": "C2/m", "property": "effective masses", "method": {"name": "r²SCAN without spin–orbit coupling or phonons, as the bare bands' conductivity masses, averaged over each edge's carriers at 300 K", "program": "The DFT code and BoltzTraP2 26.3.1"}, "notes": ["A carrier's mass is the harmonic mean over directions.", "The distance to the next band is the least at one k-point, among the states within 0.1 eV of the edge.", "Spin–orbit coupling on its heavy atoms can change the masses markedly.", "The moments are held in their order, which a real crystal may have lost at 300 K. Another order, even of nearly the same energy, can halve or double a heavy mass.", "The remaining notes are on the crystal's structure and ground state.", "With spin–orbit coupling a gap in r²SCAN is usually too narrow, so it needn't be nearer the real one than the gap without.", "The magnetic orders were compared without spin–orbit coupling, which is strong on Os, and can change which is lowest.", "r²SCAN can choose the wrong magnetic order, or give one to a crystal that really has none."], "caution": "Some of these results are doubtful; see the notes after them.", "values": {"electron_mass_mₑ": 5.7, "electron_masses_by_direction_mₑ": {"at 2° from a": 2.2, "along b": 26, "at 2° from the normal to the ab plane": 32}, "electron_density_of_states_mass_mₑ": 11, "effective_density_of_conduction_states_at_300_K_per_cm3": 9.1e+20, "distance_to_the_next_conduction_band_of_its_spin_eV": 0.02, "hole_mass_mₑ": 4.1, "hole_masses_by_direction_mₑ": {"at 2° from a": 1.7, "at 2° from the normal to the ab plane": 10, "along b": 16}, "hole_density_of_states_mass_mₑ": 5.3, "effective_density_of_valence_states_at_300_K_per_cm3": 3.1e+20, "distance_to_the_next_valence_band_of_its_spin_eV": 0.13}, "structure": {"cell": {"a": 5.286, "b": 9.15, "c": 5.606, "beta": 108.4}, "sites": [["Na", "2a", 0, 0, 0], ["Na", "4g", 0, 0.3299, 0], ["Mg", "4h", 0, 0.1665, 0.5], ["Os", "2d", 0, 0.5, 0.5], ["O", "4i", 0.2512, 0, 0.7022], ["O", "8j", 0.2262, 0.3415, 0.7032]], "relaxed_in": "r²SCAN", "starting_structure": "a calculated one, made by putting other elements into a structure from the Materials Project or the Crystallography Open Database and relaxing it with the learned potential PET-OMat"}, "ground_state": {"method": "r²SCAN", "program": "dft", "energy_above_hull_meV_per_atom": 0, "magnetic_order": "antiferromagnetic"}, "notes_on_the_results": {"notes": ["The gap of these bands, 1.57 eV, is well under HSE06's, 2.85, so their edges may be other states than the real ones, or have other shapes.", "The magnetic cell is twice as large as the crystal's primitive cell. That folds the bands, so the next band can be the same one, brought from another wavevector.", "The remaining notes are on the crystal's structure and ground state.", "A non-collinear magnetic order, of which none was calculated, is likely to be lower.", "Without a U, the gap in r²SCAN of a compound with moments on an open d shell can be several times too narrow."], "on_the_method": {"known_error": "We have no test on magnets or on bands as narrow as its electrons' and holes', whose masses depend strongly on the functional, and whose real carriers often hop as small polarons."}}, "run_times": {"this_property": ["r²SCAN single point with band energies, 5 runs (24 atoms, 144 k-points, spin-polarised): from 35 s (bands at 320 k-points) to 3.6 min (bands at 298 k-points) on 16 vCPUs, summing to 7.1 min.", "BoltzTraP2, band interpolation and Boltzmann transport (24 atoms, 12 bands, 525 irreducible k-points): 7 s on 4 vCPUs (Intel Xeon).", "Together these used 1.9 vCPU-hours."]}}